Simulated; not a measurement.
{"step": "Ir(C2H4)2(acac)* → Ir(C2H4)2* + acac*", "covered_by": "Zn*, 25 in the cell, or 15.5 a nm²", "abbreviations": {"acac": "acetylacetonate, C5H7O2"}, "face": "Ir(111)", "about": "Part of a network of reactions for the thermal atomic layer deposition of Ir on itself. The slab was cut from the crystal at rev-vdW-DF2's lattice (a = 3.859 Å), and is 11.1 Å thick, with its lowest 67% of atoms held. In rev-vdW-DF2's tests of this slab with Cl, CO and an adatom, a finer k-mesh than the energies' moved an energy of adsorption by up to 0.02 eV (1.0%), a wider cell (where the site was the same) by 0.05 eV (2.3%), and more held layers by 0.06 eV (2.9%), where the percentages are of those energies' mean size.", "method": "Plane-wave PAW DFT in our DFT code. rev-vdW-DF2 made the structures and vibrations, from starts that learned potentials proposed, and r²SCAN+rVV10, optB88-vdW and RPBE are single points on those structures. optB88-vdW is close kin to rev-vdW-DF2, so their agreement shows little. RPBE has no dispersion, so it binds large fragments too weakly, to the slab and to each other. A star marks what is adsorbed. Energies are electronic, with no zero-point energy unless they say so. PET-MAD ran with D3 dispersion. The slab is Ir150, with its lowest 100 atoms held, in a cell of 1.61 nm² by 32.5 Å, with a dipole correction. Its k-mesh is 2×2 shifted for structures and 3×3 shifted for energies, which are extrapolated from a Gaussian smearing of 0.2 eV. Each energy had a search for lower electronic states. rev-vdW-DF2's also tested for a magnet, and the other methods have spin only where it found one. In a bond or a structure the slab's atoms are marked (s) and the layer's (l), and z is from the slab's highest atom under the layer alone. Atoms count as bonded within 1.22 times the sum of their covalent radii plus 0.1 Å, and hollows of different stacking aren't told apart. Wavenumbers are with the slab held still, so by the reduced mass the stretch of a bond to one of its atoms is too low, by up to about half where that atom is much the lighter. The layer is held still too, so the stretch of a heavy atom's bond to one of its light atoms can be several times too low. The layer serves as the surface. Its atoms stay near their places in the lowest arrangement found in which all touch the slab, and none of the slab's moves by over about 1.8 Å. Each energy is taken against that layer alone. Whatever the equation names is added to the whole layer. Whether such a layer would form, or last at a process's temperature, isn't tested here. Each reactant and product is at its lowest found, in a cell of its own with the whole layer.", "the_layer_alone_in_rev-vdW-DF2": {"copies_by_their_bonds": {"Zn to 3 Ir": 25}, "contacts_of_bonding_length_between_copies": {"Zn–Zn": 75}}, "search": "The learned potential PET-MAD began 32 scans, and refined the lowest. Another search began from a low pose of Ir(C2H4)2(acac)* that DFT had relaxed. DFT tried only the lowest few paths, and a lower one may exist. Moves between sites are taken to be faster than the step.", "known_errors": ["Against 15 barriers of small molecules on Ru, Rh, Ir and NiAl, derived from measurements (three are those of functionals that match molecular beams, one of them RPBE), the mean absolute error was 0.41 eV (46% of the mean size) in rev-vdW-DF2, 0.50 (55%) in r²SCAN+rVV10, 0.35 (39%) in optB88-vdW and 0.16 (18%) in RPBE. On average rev-vdW-DF2 put the 7 from the gas 0.56 eV (77%) too low, the 5 splittings on the surface 0.29 eV (31%) too low and the 3 recombinations 0.28 eV (22%) too high. In rev-vdW-DF2, 29 differences between them of over 0.2 eV (0.87 on average) were 58% off, and 86% had the right sign. So rev-vdW-DF2 missed our pass mark (0.2 eV and 25%, with differences under 50% off and 85% right in sign). RPBE met it. Trends between faces are barely tested. No measured case had a halogen, a precursor or a large ligand, or was on Mo or a silicide.", "In all 26 whole reactions that were checked against tabulated enthalpies (of metal halides, carbonyls and RuO₄), all four methods put the way from the gaseous precursor to the film too far uphill, by a mean 1.6 to 1.9 eV a molecule (47% to 57% of the mean size). Their spread doesn't show this error, and how it's shared among the steps is unknown.", "That check is of clean faces. Among spectators only two values were checked, water's binding among O on Ru and CO's barrier to burning among O on Rh (with 0.44 of a layer, against the measured 0.5), and the mean absolute error was 0.18 eV (20% of the mean size) in rev-vdW-DF2, 0.33 (37%) in r²SCAN+rVV10, 0.18 (21%) in optB88-vdW and 0.27 (30%) in RPBE. These are too few for a pass.", "A lower arrangement may exist. A fragment that is no step's reactant has seldom had such a start.", "Of 161 random states and tops on covered faces, a search twice as long from another seed found one lower by over 0.1 eV for 29 (18%), by 1.12 eV at most, and only a higher one for 25. It found one for 1 of the 2 that had none.", "In 14 random cases with no spin in the narrower cells, VASP's r²SCAN+rVV10 gave the saddles' heights over their two ends within 0.008 eV of this program's on average (1.0% of their mean size), and 0.04 eV at worst."], "outcome": "The top is a saddle that was converged on DFT's forces, with a negative curvature along its mode. DFT relaxations from its two sides gave the structures before and after it. Those could stop at 0.05 eV/Å, so either may be a shelf and no true minimum. The saddle's mode hardly changes the reacting Ir–O distance, so it's mainly another motion, such as a turn, a slide or an approach to the slab.", "top_above_the_reactants_eV": {"covered": {"rev-vdW-DF2": 0.64, "r²SCAN+rVV10": 0.37, "optB88-vdW": 0.69, "RPBE": 1.79, "range": "1.42 eV, 163% of their mean size (0.32 eV without RPBE)"}, "clean": {"rev-vdW-DF2": 0.44, "r²SCAN+rVV10": 0.47, "optB88-vdW": 0.46, "RPBE": 0.32}}, "top_above_the_free_molecule_eV": {"covered": {"rev-vdW-DF2": -0.19, "r²SCAN+rVV10": -0.67, "optB88-vdW": -0.37, "RPBE": 2.24, "range": "2.91 eV, 335% of their mean size (0.48 eV without RPBE)", "signs": "differ, but only by RPBE's"}, "clean": {"rev-vdW-DF2": -2.04, "r²SCAN+rVV10": -2.59, "optB88-vdW": -2.02, "RPBE": 0.65}}, "rise_of_the_top_from_the_clean_face_eV": {"rev-vdW-DF2": 1.86, "r²SCAN+rVV10": 1.92, "optB88-vdW": 1.65, "RPBE": 1.6, "range": "0.32 eV, 18% of their mean size (0.27 eV without RPBE)", "signs": "agree"}, "rates": {"about": "By transition-state theory, at kT/h over the highest in free energy of the top and the two sides, with no tunnelling, diffusion or count of equivalent paths. Where two fragments meet, a constant is per site, and is to be multiplied by both coverages. The adsorbate's atoms vibrate harmonically on a rigid slab, with imaginary modes and those under 50 cm⁻¹ raised to that, which understates the entropy of what is loosely bound. They leave out the layer's own vibrations and the entropy of its arrangements. The products apart have no energy here, so no rise to them is counted.", "°C": [200, 300, 400], "forward": {"rev-vdW-DF2_zero_point_change_to_the_top_eV": -0.11, "rev-vdW-DF2_prefactor_over_the_top_at_300_°C_per_s": "9.3e+11", "log10_rate_constant_per_s": {"rev-vdW-DF2": [6.2, 7.2, 8.0], "r²SCAN+rVV10": [9.1, 9.6, 10.0], "optB88-vdW": [5.7, 6.8, 7.6], "RPBE": [-6.0, -2.8, -0.6], "range": [15.1, 12.4, 10.6], "range_without_RPBE": [3.4, 2.8, 2.4]}}, "from_the_gas": {"about": "Of an ideal gas that is trapped at every collision, and then either leaves or takes this step, on 15 sites a nm².", "collisions_per_site_and_s_at_10_Pa": [4300.0, 3900.0, 3600.0], "log10_chance_per_collision": {"rev-vdW-DF2": [-3.9, -4.2, -4.4], "r²SCAN+rVV10": [0.0, -0.3, -0.9], "optB88-vdW": [-1.9, -2.6, -3.0], "RPBE": [-29.8, -25.6, -22.6], "range": [29.8, 25.3, 21.7], "range_without_RPBE": [3.9, 3.9, 3.5]}}}, "in_rev-vdW-DF2": {"apart": {"Ir(C2H4)2(acac)*": "no bond to the slab"}, "along_the_path": {"before": {"eV_against_the_top_on_the_structures_mesh": -0.15, "parting_Ir1–O27_Å": 2.22, "bonded": "Ir to 3 Zn; O to 1 Zn; C to 1 Zn; O to 2 Zn"}, "top": {"eV_against_the_top_on_the_structures_mesh": 0.0, "parting_Ir1–O27_Å": 2.26, "bonded": "Ir to 3 Zn; O to 2 Zn (×2)"}, "after": {"eV_against_the_top_on_the_structures_mesh": -1.03, "parting_Ir1–O27_Å": 3.69, "bonded": "Ir to 3 Zn; O to 2 Zn (×2)"}}, "at_the_top": {"bonds_to_the_slab_Å": {"Ir1–Zn(l)": [2.66, 2.72, 2.84], "O19–Zn(l)": [2.2, 2.26], "O27–Zn(l)": [2.17, 2.28]}, "own_bonds_Å": {"Ir1–C2": 2.13, "Ir1–C5": 2.14, "C2–C5": 1.42, "Ir1–C8": 2.14, "Ir1–C11": 2.15, "C8–C11": 1.43, "C14–C18": 1.5, "C18–O19": 1.33, "C18–C20": 1.4, "C20–C22": 1.41, "C22–C23": 1.5, "Ir1–O27": 2.26, "C22–O27": 1.36}, "bader_charge_e": -0.98, "bader_charges_e": {"Ir1": 0.34, "C2": -0.09, "C5": -0.08, "C8": -0.11, "C11": -0.09, "C14": 0.02, "C18": 0.57, "O19": -1.14, "C20": -0.04, "C22": 0.47, "C23": 0.02, "O27": -1.11}, "work_function_eV": {"the_layer_alone": 4.69, "with_it": 3.99}, "wavenumbers_cm-1": "67i 46 54 55 73 79 86 110 129 138 150 156 169 175 184 206 241 269 277 285 356 387 389 424 436 473 487 498 536 611 722 731 796 799 810 840 872 884 885 933 948 953 960 981 987 1004 1010 1104 1162 1170 1175 1191 1211 1267 1321 1347 1353 1406 1409 1413 1418 1424 1430 1466 1476 1484 2910 2912 2958 2971 2991 3004 3010 3017 3020 3026 3060 3081 3082 3083 3101", "structure_Å": "Ir1 0.00 0.00 4.43; C2 1.63 1.00 5.37; H3 1.28 1.39 6.33; H4 2.13 1.75 4.74; C5 1.95 -0.38 5.23; H6 2.71 -0.68 4.51; H7 1.88 -1.04 6.10; C8 -0.70 -0.51 6.39; H9 0.04 -0.28 7.16; H10 -1.68 -0.08 6.60; C11 -0.57 -1.70 5.61; H12 -1.46 -2.16 5.18; H13 0.24 -2.40 5.81; C14 -1.61 3.94 5.50; H15 -0.87 3.72 6.29; H16 -2.53 4.31 5.98; H17 -1.19 4.74 4.87; C18 -1.86 2.70 4.71; O19 -0.88 2.29 3.90; C20 -2.97 1.88 4.97; H21 -3.74 2.29 5.62; C22 -3.14 0.54 4.57; C23 -4.15 -0.32 5.27; H24 -3.75 -0.67 6.24; H25 -5.08 0.24 5.47; H26 -4.40 -1.21 4.69; O27 -2.18 -0.12 3.86; Zn(l) -1.39 0.96 2.15; Zn(l) 0.01 -1.49 2.23; Zn(l) 1.29 0.89 2.21; Zn(l) -0.05 3.42 2.20; Zn(l) -2.86 -1.49 2.17"}}, "notes": ["Ir(C2H4)2(acac)* is bound differently on the clean face (Ir to 3 Ir; C to 1 Ir (×2); O to 1 Ir), so the two faces' values are of unlike states.", "Ir(C2H4)2(acac)* is taken as it lands from the gas, with no full bond from its Ir to the slab. A form with one may be much lower, and may be the one in which it lands on another face.", "In RPBE the reactant lies above the free molecule at this structure, so barriers and rates from that state mean little there."], "doubts": ["Some of these results are doubtful; see the notes after them."], "notes_on_the_results": {"doubts": ["On PET-MAD 23 of 112 starts of Ir(C2H4)2(acac)* on the clean face broke up, so it may split as it lands. Its state is only the lowest that stayed whole."]}, "run_times": ["a search for a fragment's layers with the learned potential PET-MAD (179 atoms): 5,122 s on 16 vCPUs (AMD EPYC).", "anneals by molecular dynamics, and relaxations with a learned potential, and not DFT (175 atoms): 144 s on one shared H100.", "relaxations with a learned potential, and not DFT (175 atoms): 4 s on one shared H100.", "rev-vdW-DF2 relaxation of a slab in our DFT code, 2 runs (175 atoms): 151 to 372 s each on 16 vCPUs (AMD EPYC, Intel Xeon).", "a run of our DFT code that needed more memory, 2 runs (175 atoms): 319 to 1,212 s each on 16 vCPUs (AMD EPYC, Intel Xeon).", "rev-vdW-DF2 single point on a slab in our DFT code, with a search for lower electronic states, 3 runs (175 to 202 atoms): 772 to 1,409 s each on 32 vCPUs (AMD EPYC).", "a search for a fragment's poses with the learned potential PET-MAD (202 atoms): 2,956 s on 16 vCPUs (Intel Xeon).", "a search for a step's saddles with the learned potential PET-MAD, 2 runs (202 atoms): 5,147 to 6,968 s each on 16 vCPUs (AMD EPYC, Intel Xeon).", "rev-vdW-DF2 search for a saddle and its ends in our DFT code, with the learned potential PET-MAD choosing the steps, 2 runs (202 atoms): 6,344 to 9,725 s each on 16 vCPUs (AMD EPYC, Intel Xeon).", "r²SCAN+rVV10 single point on a slab in our DFT code, with a search for lower electronic states (175 atoms): 1,300 s on 16 vCPUs (Intel Xeon).", "optB88-vdW single point on a slab in our DFT code, with a search for lower electronic states (175 atoms): 674 s on 16 vCPUs (Intel Xeon).", "RPBE single point on a slab in our DFT code, with a search for lower electronic states (175 atoms): 680 s on 16 vCPUs (Intel Xeon).", "rev-vdW-DF2 single point on a slab in our DFT code, with a search for lower electronic states (175 atoms): 173 s on 16 vCPUs (Intel Xeon).", "rev-vdW-DF2 relaxation of a held top in our DFT code, with the learned potential PET-MAD choosing the steps (202 atoms): 429 s on 16 vCPUs (Intel Xeon).", "r²SCAN+rVV10 single point on a slab in our DFT code, with a search for lower electronic states (202 atoms): 788 s on 32 vCPUs (Intel Xeon).", "optB88-vdW single point on a slab in our DFT code, with a search for lower electronic states (202 atoms): 186 s on 32 vCPUs (AMD EPYC).", "RPBE single point on a slab in our DFT code, with a search for lower electronic states (202 atoms): 153 s on 32 vCPUs (AMD EPYC).", "rev-vdW-DF2 force constants of an adsorbate by finite differences in our DFT code, 5 runs (202 atoms): 1,861 to 5,317 s each on 16 vCPUs (AMD EPYC, Intel Xeon)."]}